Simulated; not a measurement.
{"formula": "Ni2Mo3O8", "space_group": "P6_3mc", "property": "the gap and the moments in a hybrid functional", "method": {"name": "a hybrid functional, starting from the crystal as relaxed in r²SCAN+U (U = 2.4 eV on Ni and 2.7 eV on Mo)", "program": "dft", "settings": {"hybrid": "r2SCANh"}, "run_in": "r²SCANh", "as_run": ["The DFT code calculated the crystal as relaxed in r²SCAN+U, with no atom moved and in its magnetic order, in r²SCANh, which has 10% exact exchange at every range, with the rest of exchange and correlation from r²SCAN."], "in_general": "Bands and any moments are made self-consistent in the hybrid from the ground state's magnetic order, with atoms held and without spin–orbit coupling. The less a crystal screens, the more exact exchange it needs. In our tests against 125 nonmagnetic solids' measured gaps, HSE06 was mostly nearer where PBE0 gave under 5 eV, which averaged 0.5 too wide. PBE0 was nearer above. Beyond 6.5 eV both fell short. The DFT code gives the levels and the moments, and our own scripts find the band edges among them.", "caveats": ["Those differ slightly, which adds to the error of any difference between the runs, and can by itself fail a check."]}, "notes": ["The DFT code calculated the crystal as relaxed in r²SCAN+U, with no atom moved and in its magnetic order, in r²SCANh, which has 10% exact exchange at every range, with the rest of exchange and correlation from r²SCAN."], "values": {"band_gap_by_r²SCANh_in_eV": 2.47}, "structure": {"cell": {"a": 5.745, "c": 9.937}, "sites": [["Ni", "2b", "1/3", "2/3", 0], ["Ni", "2b", "1/3", "2/3", 0.438], ["Mo", "6c", 0.1455, 0.8545, 0.7007], ["O", "2a", 0, 0, 0.0584], ["O", "2b", "1/3", "2/3", 0.8027], ["O", "6c", 0.1691, 0.8309, 0.3165], ["O", "6c", 0.4886, 0.5114, 0.5843]], "relaxed_in": "r²SCAN+U (U = 2.4 eV on Ni and 2.7 eV on Mo)", "starting_structure": "a calculated one from the Materials Cloud three-dimensional crystals database, as copied in the data set Massive Atomic Diversity"}, "notes_on_the_results": {"notes": ["Band gap (r²SCANh): 2.47 eV, from the top of the valence bands at M in the minority spin to the bottom of the conduction bands at M in the other. The least direct gap within one spin is 2.51 eV, at M. r²SCAN+U's own gap is 2.25 eV, from M to K, and its least direct gap within one spin is 2.28 eV.", "Moments in r²SCANh: Ni1 1.67 (1.67 before), Ni2 1.70 (1.70 before) μB, with a net moment of 4.00 μB per formula unit."]}, "run_times": {"this_calculation": ["r²SCANh single point with band energies (26 atoms, 48 k-points, bands at 4 k-points, spin-polarised): 3.9 min on 16 vCPUs (Intel Xeon).", "PBEsol+U single point, 2 runs (26 atoms, 18 k-points, spin-polarised): 19 to 22 s each on 4 vCPUs (Intel Xeon).", "PBEsol+U search for the lowest filling of the orbitals (26 atoms, 18 k-points, spin-polarised, light settings): 2.2 min on 4 vCPUs (Intel Xeon).", "r²SCANh single point with band energies (26 atoms, 48 k-points, bands at 4 k-points, spin-polarised): 5.8 min on 16 vCPUs (Intel Xeon).", "Together these used 2.8 vCPU-hours."]}}